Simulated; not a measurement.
{"formula": "HfCoRhZn", "space_group": "F-43m", "property": "magnetic moments under pressure", "method": {"name": "r²SCAN, from cells of slightly less and more volume with the shape and atoms relaxed, at 0 K", "program": "dft", "known_error": "In our tests of r²SCAN on three strongly magnetic metals, the net moment's fall with pressure was within 12% of the measured one in two of them, but three times too small in YFe₂, and in 29 crystals whose d ln m/d ln V was 1 or more, another meta-GGA found no magnetic order in half, and typically differed by a factor of two in the rest."}, "notes": ["The values leave out spin–orbit coupling.", "The remaining notes are on the crystal's structure and ground state.", "r²SCAN puts the magnetic metals Cr, Fe and Co too low in energy beside many of their compounds, so one that has been made can seem unstable, most of all where that element is among its competing phases.", "r²SCAN can give a metal moments that are too large, or that the real one lacks, and can choose the wrong order."], "caution": "The crystal's structure or ground state is in some doubt; see the notes after the results.", "values": {"log_moment_slope_with_log_volume": 4.57, "hydrostatic_bulk_modulus_GPa": 163}, "structure": {"cell": {"a": 6.13}, "sites": [["Hf", "4a", 0, 0, 0], ["Co", "4c", 0.25, 0.25, 0.25], ["Rh", "4d", 0.75, 0.75, 0.75], ["Zn", "4b", 0.5, 0.5, 0.5]], "relaxed_in": "r²SCAN", "starting_structure": "a calculated one from the Open Quantum Materials Database"}, "ground_state": {"method": "r²SCAN", "program": "dft", "energy_above_hull_meV_per_atom": 40, "magnetic_order": "antiferromagnetic"}, "notes_on_the_results": {"notes": ["With 2% less and more volume (steps of 0.02 in ln V), and the shape and atoms relaxed, in the same magnetic order, the pressure changes by +3.41 and −3.13 GPa, which is a bulk modulus of 163 GPa.", "The integral of the spin density's size, which is 0.36 μB per atom, changes by −9.73% when squeezed and by +8.55% when stretched, so d ln m/d ln V is 4.57.", "The remaining notes are on the crystal's structure and ground state.", "In its magnetic order, a distortion strains the crystal by up to 0.8%, which is averaged out in the structure that is given."]}, "run_times": {"this_property": ["r²SCAN relaxation in a fixed cell, 5 runs (16 atoms, 392 k-points, spin-polarised, 1 step): 41 to 59 s each on 16 vCPUs (AMD EPYC), summing to 4.0 min."]}}